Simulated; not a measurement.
{"formula": "KCuPaS4", "space_group": "P2_1/m", "property": "relaxed structure and formation energy", "method": {"name": "r²SCAN", "program": "dft", "known_error": "On compounds of Pa to Cm in our tests, with or without rVV10, it missed over 50 measured formation enthalpies by 0.07 to 0.08 eV per atom and 147 volumes by 2.2% on average. Its competing phases and elements may have used any of our builds. Put on one zero, their energies agreed within 0.13 meV per atom in nine of ten, but about one magnetic run in fifty ended in another state."}, "notes": ["A learned potential took the relaxation's first steps, and DFT finished it. No distortion of lower symmetry was looked for, except any that an order of spins or orbitals brings, so the crystal may be unstable against one.", "The values with spin–orbit coupling rest on a further run, with no atom moved. All the others leave it out. With Pa to Cm we haven't tested the coupling's effect on the formation energy against measurement, and it can differ much between functionals and between programs.", "The hull is built from a list of measured and predicted phases of these elements, in the same method. Most of those were relaxed by a learned potential and then loosely by DFT, which in a few left the potential's cell as it was.", "In our tests the cohesive energies of 22 transition metals missed by 0.4 eV per atom on average, and a compound carries its elements' errors in proportion.", "In our tests the cohesive energies of Th to Cm missed by up to 1 eV per atom.", "The states at the Fermi level are averaged over about 0.1 eV.", "A label such as S1 counts that element's sites, in the structure's order.", "The formation energy is relative to bcc K, fcc Cu, tetragonal Pa and orthorhombic S₈.", "Our list of phases has no other structure of this formula, so none was compared.", "Few compounds of Pa have been made, so a missing competing phase is likelier than usual.", "Protactinium has no stable isotope, so this crystal is radioactive."], "structure": {"cell": {"a": 6.641, "b": 5.644, "c": 8.864, "beta": 107.83}, "sites": [["K", "2e", 0.2476, 0.25, 0.4476], ["Cu", "2e", 0.7394, 0.25, 0.8241], ["Pa", "2e", 0.2322, 0.25, 0.938], ["S", "2e", 0.9309, 0.25, 0.0836], ["S", "2e", 0.9472, 0.25, 0.6667], ["S", "4f", 0.4812, 0.5171, 0.7973]], "relaxed_in": "r²SCAN", "before_relaxation": {"source": "a calculated one from the Alexandria database", "space_group": "P2_1/m", "cell": {"a": 6.717, "b": 5.567, "c": 9.052, "beta": 107.45}, "sites": [["K", "2e", 0.2419, 0.25, 0.4496], ["Cu", "2e", 0.7439, 0.25, 0.8252], ["Pa", "2e", 0.2308, 0.25, 0.9403], ["S", "2e", 0.9275, 0.25, 0.0815], ["S", "2e", 0.9535, 0.25, 0.672], ["S", "4f", 0.4806, 0.5167, 0.8007]]}}, "values": {"formation_energy_eV_per_atom": -1.355, "energy_above_hull_meV_per_atom": 27, "cohesive_energy_eV_per_atom": 4.63, "band_gap_eV": 0.0, "states_at_fermi_level_per_eV_per_atom": 0.11, "unenhanced_sommerfeld_coefficient_mJ_per_K2_per_mol_of_atoms": 0.26, "density_g_per_cm3": 4.85, "volume_Å3_per_atom": 22.59, "magnetic_order": "none", "formation_energy_with_spin_orbit_eV_per_atom": -1.361, "band_gap_with_spin_orbit_eV": 0.0, "states_at_fermi_level_with_spin_orbit_per_eV_per_atom": 0.12, "dimensions_of_bonding": 3, "is_polar": false, "nearest_neighbours_Å": {"Cu–S": 2.24, "Pa–S": 2.56, "K–S": 3.14}, "neighbours": {"K": "8 S at 3.14 to 3.48 Å", "Cu": "4 S (3 at 2.24 and 1 at 2.26 Å) and 1 Pa at 3.12 Å [CuS₄, with angles of 85, 106, 112 and 122°]", "Pa": "8 S at 2.56 to 3.01 Å and 1 Cu at 3.12 Å", "S1": "1 Cu at 2.26 Å, 3 Pa (1 at 2.69 and 2 at 3.01 Å) and 1 K at 3.27 Å", "S2": "1 Cu at 2.24 Å, 1 Pa at 2.56 Å and 3 K (2 at 3.14 and 1 at 3.18 Å)", "S3": "1 Cu at 2.24 Å, 1 S at 2.63 Å, 2 Pa at 2.80 and 2.85 Å and 2 K at 3.37 and 3.48 Å"}, "shortest_distances_of_other_pairs_Å": {"K–Cu": 3.73}, "lowest_mixture_of_other_formulas": [{"formula": "KPaS3", "space_group": "R-3", "share_of_atoms": 0.714, "formation_energy_eV_per_atom": -1.817, "structure_is_by_analogy": true}, {"formula": "CuS", "space_group": "R-3m", "share_of_atoms": 0.286, "formation_energy_eV_per_atom": -0.293, "structure_is_from": "our own calculations"}], "energy_above_that_mixture_meV_per_atom": 27}, "notes_on_the_results": {"notes": ["Through its 4 S, Cu shares edges with 4 Pa. Through its 8 S, Pa shares edges with 4 Cu and 4 Pa, and corners with 2 Pa. That count leaves out K.", "The CuS in the mixture lies 8 meV per atom below a measured form, which is in space group P6_3/mmc (COD 9009723).", "No lower state came from starting with parallel spins.", "Its electrons could fill whole bands, but these overlap the next by at least 1.36 eV."]}, "run_times": {"relaxation_and_ground_state": ["The learned potential PET-MAD, first guess at the structure, which DFT may not use (14 atoms): 9 s on 4 vCPUs (Intel Xeon).", "r²SCAN single point, 2 runs (14 atoms): 27 s (120 k-points, light settings) and 32 s (36 k-points, spin-polarised) on 4 vCPUs (Intel Xeon).", "r²SCAN single point, 3 runs (14 atoms): from 7 s (120 k-points, spin-polarised, light settings) to 22 s (288 k-points) on 16 vCPUs, summing to 42 s.", "r²SCAN relaxation (14 atoms, 120 k-points, 6 steps): 28 s on 16 vCPUs (Intel Xeon).", "r²SCAN single point with band energies (14 atoms, 150 k-points, bands at 234 k-points): 12 s on 16 vCPUs (AMD EPYC).", "r²SCAN single point with density of states (14 atoms, 80 k-points, 640-point k-mesh for the density of states): 18 s on 16 vCPUs (Intel Xeon).", "r²SCAN+SOC single point with density of states (14 atoms, 80 k-points, 640-point k-mesh for the density of states): 74 s on 16 vCPUs (Intel Xeon).", "Together these used 51 vCPU-minutes."]}}